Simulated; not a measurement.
{"formula": "YSiO2N", "space_group": "C2/c", "property": "point defect", "of": {"defect": "N vacancy", "site": ["N", "8f", 0.0966, 0.3355, 0.123]}, "method": {"name": "DD-RSH-CAM supercell at one k-point, with the atoms held where r²SCAN left them after a search in PBEsol, and corrected for its size", "program": "VASP 6.6.1, with our DFT code for the band gap and the permittivities, and pydefect 0.10.1 for the correction", "known_error": "Seven anion vacancies' levels were 0.2 eV from measured ones on average."}, "notes": ["In our tests on nine oxides of Zn, Cd or main-group metals, DD-RSH-CAM's gap was always wider than the measured one, by 0.7 eV on average. So this gap may be too wide, and levels may lie nearer one edge or both than is given.", "The remaining notes are on the crystal's structure and ground state.", "The gap in r²SCAN is typically 20 to 30% too narrow, by our tests."], "caution": "Some of these results are doubtful; see the notes after them.", "values": {"host_band_gap_eV": 7.11, "stable_charges": null, "transition_levels": [{"charges": "+3/+1", "above_valence_band_eV": 2.28, "below_conduction_band_eV": 4.83}, {"charges": "+1/-1", "above_valence_band_eV": 5.69, "below_conduction_band_eV": 1.42}, {"charges": "-1/-3", "above_valence_band_eV": null, "below_conduction_band_eV": null}]}, "structure": {"cell": {"a": 7.03, "b": 12.197, "c": 18.19, "beta": 90.86}, "sites": [["Y", "4a", 0, 0, 0], ["Y", "4e", 0, 0.0084, 0.25], ["Y", "4e", 0, 0.3186, 0.25], ["Y", "4e", 0, 0.6551, 0.25], ["Y", "8f", 0.0196, 0.3344, 0.5006], ["Si", "8f", 0.0798, 0.1722, 0.6288], ["Si", "8f", 0.205, 0.2106, 0.1211], ["Si", "8f", 0.2161, 0.4562, 0.125], ["O", "8f", 0.1383, 0.1535, 0.1982], ["O", "8f", 0.1435, 0.1555, 0.042], ["O", "8f", 0.1641, 0.4841, 0.7028], ["O", "8f", 0.1663, 0.483, 0.5465], ["O", "8f", 0.1942, 0.1769, 0.708], ["O", "8f", 0.1966, 0.175, 0.5516], ["N", "8f", 0.0421, 0.0524, 0.8732], ["N", "8f", 0.0538, 0.2888, 0.8746], ["N", "8f", 0.0966, 0.3355, 0.123]], "relaxed_in": "r²SCAN", "starting_structure": "a measured one from the Crystallography Open Database"}, "ground_state": {"method": "r²SCAN", "program": "our DFT code", "energy_above_hull_meV_per_atom": 0, "magnetic_order": "none"}, "notes_on_the_results": {"notes": ["By its imaginary polar vibration the perfect crystal would distort at 0 K, and these numbers are for the undistorted form.", "Charges from +3 to −3 were calculated, in a supercell of 180 atoms whose images lie 12.2 Å apart. There, at one mean-value k-point, away from Γ, VASP relaxed 21 defect structures with PBEsol, and then, with r²SCAN, the best at each charge that the defect held. A relaxation stops, often at its first step in the second functional, once it is predicted to gain under 4 meV more in the first or 8 meV in the second, and that gain is counted. One that runs out of steps may have up to 50 meV left. The size correction (after Kumagai and Oba) uses a static permittivity taken as 11 to 32 by axis. In our DFT code's perturbation theory with r²SCAN a polar vibration is imaginary, at 31i cm⁻¹, so the crystal has no static permittivity of its own, and that vibration is taken as real and very soft. Of three sites it is on the one that is lowest at a charge of +3, by 0.10 and 0.10 eV in PBEsol. Its other charges were started only there, and on another site its levels may differ.", "VASP then ran DD-RSH-CAM on seven of the defect's structures and on the perfect cell, with the atoms held. Those are the states that were stable in r²SCAN or might become so, and the hybrid hasn't tested any other charge. The valence-band top is the perfect cell's highest level, moved by r²SCAN's step from its k-point to the true top, and the gap of 7.1 eV is DD-RSH-CAM's by our DFT code. DD-RSH-CAM's share of exact exchange falls from 100% at short range to 28% at long range, which is the inverse of the crystal's electronic permittivity, and is half way between at 0.3 Å.", "The study in r²SCAN has these doubts. At a charge of −3, but for the move of the conduction-band bottom to HSE06's, electrons are bound hardly more deeply than in the perfect crystal, if at all, and may lie on the host. So that charge isn't counted. With the Fermi level at the valence-band top, O on N's site and a distant vacancy of O together cost 2.3 eV less, so there this vacancy may turn into such a pair. A separate search, for the crystal's doping limits, found this defect lower, with a formation energy at the valence-band top of 22.59 eV at a charge of −4, though perhaps on another site. So a stable charge or a level may be missing or wrong here. Whether a charge more negative than −1 is stable isn't known, since that turns on an energy that this method can't give. The hybrid ran only on its structures, so a level beside a charge of −3 isn't settled here either.", "As the Fermi level rises through the gap, the defect's charge seems to go from +3 to +1, then −1, then −3. (+3/+1) lies 2.28 eV above the valence-band top and 4.83 eV below the conduction-band bottom. It takes more than one electron at once (negative U), and there the charge +2 lies 0.22 eV higher. (+1/−1) lies 5.69 eV above the valence-band top and 1.42 eV below the conduction-band bottom. It takes more than one electron at once (negative U), and there the charge 0 lies 0.42 eV higher. (−1/−3) isn't settled, and came out 6.11 eV above the valence-band top and 1.00 eV below the conduction-band bottom. It takes more than one electron at once (negative U), and there the charge −2 lies 0.26 eV higher.", "Counting from the valence-band top, the study from r²SCAN's energies, in HSE06's gap of 5.8 eV, has (+3/+1) at 1.41 eV; (+1/−1) at 4.72 eV; (−1/−3) at 4.98 eV. That puts (+3/+1) 4.36 eV, (+1/−1) 1.05 eV and (−1/−3) 0.79 eV below HSE06's conduction-band bottom. Not all of that study's levels are settled.", "At a charge of +3, its 2 nearest Si (at first 1.70 Å away) move about 0.3 Å outwards. At a charge of +1, its 2 nearest Si (at first 1.70 Å away) move about 0.25 Å inwards. At a charge of −1, its 2 nearest Si (at first 1.70 Å away) move about 0.05 Å outwards. At a charge of −3, its 2 nearest Si (at first 1.70 Å away) move about 0.05 Å outwards."]}, "run_times": {"this_property": ["Our DFT code, r²SCAN DFPT permittivity and Born charges with their ground state (60 atoms, 12 k-points, further k-points of its own for the field's response): 54 s on 16 vCPUs (Intel Xeon).", "Our DFT code, RPA@r²SCAN dielectric matrix at one q-point with its ground state (60 atoms, 3 k-points, 3,253 empty bands, 100 eV screening cutoff): 10 min on 16 vCPUs (Intel Xeon).", "Our DFT code, DD-RSH-CAM single point (60 atoms, 9 k-points): 9.6 min on 16 vCPUs (Intel Xeon).", "Our DFT code, DD-RSH-CAM's screened stand-in single point with band energies (60 atoms, 9 k-points, bands at 4 k-points): 17 min on 16 vCPUs (Intel Xeon).", "Our DFT code, r²SCAN single point (60 atoms, 12 k-points): 6 s on 16 vCPUs (AMD EPYC).", "Our DFT code, HSE06 single point with band energies (60 atoms, 9 k-points, bands at 4 k-points): 9.0 min on 16 vCPUs (AMD EPYC).", "Our DFT code, r²SCAN single point with band energies (60 atoms, 30 k-points, bands at 4 k-points): 13 s on 16 vCPUs (AMD EPYC).", "Our DFT code, r²SCAN DFPT Γ-point phonons, permittivity and Born charges with their ground state (60 atoms, 12 k-points, further k-points of its own for the field's response): 3.6 min on 16 vCPUs (AMD EPYC).", "pydefect, finite-size charge corrections, 30 runs: 2 to 4 s each on 4 vCPUs, summing to 98 s.", "Its runs, timed or not, include those on the perfect crystal, and the semilocal search for the defect's structures."]}}